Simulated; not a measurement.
{"formula": "Ag3Au3Ga2", "space_group": "Cmcm", "property": "optical response and colour of a metal", "method": {"name": "r²SCAN", "program": "dft", "known_error": "In our tests on 21 metals, its reflectance near 633 nm missed the measured one by 4 percentage points in the median, but by 19 to 28 in copper, TiN and AuAl₂, and in an earlier test by 38 in VN."}, "notes": ["The spectrum is that of independent particles, without local fields or spin–orbit coupling. The free electrons' damping isn't calculated, but taken as 0.1 eV. The transitions between bands are smeared by 0.1 eV, and their lifetimes, which would smooth peaks and dips, are left out.", "A reflectance is a flat surface's at normal incidence, and the colour is that of its mirror reflection in daylight. They and ε are means over polarisations. The film is free-standing and has that mean ε, and the sunlight is AM1.5G. The sphere is far smaller than the wavelength, and a value for a range is a mean over photon energy.", "r²SCAN puts the filled d bands of Ag and Au too high, so any transitions from them begin too low, in a true metal by some tenths of an eV.", "The lowest plasmon is taken as the first energy at which ε₁ rises through zero with an ε₂ under 2, or under 5 if that zero is sharp."], "values": {"unscreened_plasma_energy_of_free_electrons_eV": 5.58, "least_unscreened_plasma_energy_over_polarisations_eV": 4.88, "polarisation_of_plasmon_and_onset": "along a", "lowest_plasmon_eV": null, "interband_onset_eV": null, "reflectance_percent": {"450 nm": 64, "550 nm": 78, "633 nm": 81, "650 nm": 82}, "permittivity_at_633_nm": {"ε1": -19, "ε2": 11}, "interband_ε2": {"0.5 eV": 132, "0.75 eV": 92, "1 eV": 65, "1.25 eV": 39, "1.5 eV": 24, "2 eV": 10, "3 eV": 6.5, "5 eV": 4.2}, "plasmonic_quality_−ε1/ε2_at_633_nm": 1.8, "colour_CIELAB": {"L*": 91, "a*": -1, "b*": 11, "C*": 11}, "sunlight_absorbed_by_an_opaque_piece_percent": 21, "daylight_through_a_10_nm_film_percent": 33, "width_of_hyperbolic_range_eV": 0.0, "absorption_of_a_small_sphere_in_water_um2_per_um3": {"400 to 700 nm": 22, "700 to 1350 nm": 1.9}, "mean_interband_ε2_from_800_to_2500_nm": 66}, "structure": {"cell": {"a": 4.347, "b": 9.656, "c": 13.584}, "sites": [["Ag", "4c", 0, 0.2183, 0.25], ["Ag", "8f", 0, 0.4358, 0.1011], ["Au", "4c", 0, 0.9257, 0.25], ["Au", "8f", 0, 0.1186, 0.0583], ["Ga", "8f", 0, 0.2583, 0.6121]], "relaxed_in": "r²SCAN", "starting_structure": "a calculated one from the Alexandria database"}, "ground_state": {"method": "r²SCAN", "program": "dft", "energy_above_hull_meV_per_atom": 60, "magnetic_order": "none"}, "notes_on_the_results": {"notes": ["The free electrons' plasma energy is 5.58 eV (6.4 along a, 4.9 along b and 5.4 along c). The plasmon is given for light polarised along a, where the crystal conducts best. That polarisation's ε₁ first rises through zero at 7.83 eV, but with an ε₂ of 2.9 that is too damped to count as a plasmon. With such a loss a zero counts only if its width is under a fifth of its energy, and this one's width is more than that energy. That polarisation has no plasmon up to 22 eV.", "For light polarised along a, the ε₂ of the transitions between bands is already over 1 at 0.3 eV, the lowest energy that is looked at, so no onset is given.", "At 633 nm, depending on the polarisation, it reflects 85% along a, 80% along b and 80% along c, a contrast of 5 points.", "The absorption of a small sphere of it in water has no strong, clear peak between 0.5 and 5 eV, but rises to 99 μm² per μm³ by 5 eV. The sphere's plasmon needs ε₁ near −3.5 and a small ε₂.", "From 7.18 eV to 8 eV, the highest that is looked at, ε₁ is negative for one polarisation and positive for another. But to count as hyperbolic it has to be larger in size than ε₂ in both, and no such range is 0.05 eV wide. Within that stretch it comes nearest at 7.50 eV, where ε is −0.13 + 3.2i along a, −0.04 + 3.0i along b and 0.12 + 2.9i along c."]}, "run_times": {"this_property": ["r²SCAN single point with independent-particle optics (16 atoms, 240 k-points, 120-point k-mesh for the optics, 227 bands, k·p interpolation between the k-points): 62 s on 16 vCPUs (Intel Xeon)."]}}